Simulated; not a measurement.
{"formula": "La3Bi", "space_group": "Pm-3m", "property": "relaxed structure and formation energy", "method": {"name": "r²SCAN+rVV10", "program": "dft"}, "notes": ["A learned potential took the relaxation's first steps, and DFT finished it. No distortion of lower symmetry was looked for, except any that an order of spins or orbitals brings, so the crystal may be unstable against one.", "The values with spin–orbit coupling rest on a further run, with no atom moved. All the others leave it out. In our tests on four compounds of Pb, formation energies lay 0.12 eV per atom below measured enthalpies on average without the coupling, and 0.03 below with it.", "The hull is built from a list of measured and predicted phases of these elements, in the same method. Most of those were relaxed by a learned potential and then loosely by DFT, which in a few left the potential's cell as it was.", "Without spin–orbit coupling, which lowers free atoms of Tl, Pb, Bi and Po, the cohesive energy is too high.", "The states at the Fermi level are averaged over about 0.1 eV.", "The formation energy is relative to double hcp La and rhombohedral Bi.", "Our list of phases has no other structure of this formula, so none was compared."], "structure": {"cell": {"a": 5.032}, "sites": [["La", "3c", 0, 0.5, 0.5], ["Bi", "1a", 0, 0, 0]], "relaxed_in": "r²SCAN+rVV10", "before_relaxation": {"source": "a calculated one from the Alexandria database", "space_group": "Pm-3m", "cell": {"a": 5.071}, "sites": [["La", "3c", 0, 0.5, 0.5], ["Bi", "1a", 0, 0, 0]]}}, "values": {"formation_energy_eV_per_atom": -0.632, "energy_above_hull_meV_per_atom": 66, "cohesive_energy_eV_per_atom": 4.44, "band_gap_eV": 0.0, "states_at_fermi_level_per_eV_per_atom": null, "unenhanced_sommerfeld_coefficient_mJ_per_K2_per_mol_of_atoms": null, "density_g_per_cm3": 8.15, "volume_Å3_per_atom": 31.85, "magnetic_order": null, "formation_energy_with_spin_orbit_eV_per_atom": -0.609, "band_gap_with_spin_orbit_eV": 0.0, "states_at_fermi_level_with_spin_orbit_per_eV_per_atom": null, "dimensions_of_bonding": 3, "is_polar": false, "nearest_neighbours_Å": {"La–Bi": 3.56, "La–La": 3.56}, "neighbours": {"La": "8 La at 3.56 Å and 4 Bi at 3.56 Å [cuboctahedron]", "Bi": "12 La at 3.56 Å [cuboctahedron]"}, "lowest_mixture_of_other_formulas": [{"formula": "La2Bi", "space_group": "I4/mmm", "share_of_atoms": 0.75, "formation_energy_eV_per_atom": -0.93, "structure_is_from": "the Materials Project"}, {"formula": "La", "share_of_atoms": 0.25}], "energy_above_that_mixture_meV_per_atom": 66}, "notes_on_the_results": {"notes": ["No lower state came from starting with parallel or opposed spins. The first, coarse run had moments, which died in the relaxation."], "on_the_method": {"known_error": "On compounds with a large volume per atom in our tests, it missed measured formation enthalpies by 0.06 eV per atom and volumes by 1.7% on average. Its competing phases and elements may have used any of our builds. Put on one zero, their energies agreed within 0.13 meV per atom in nine of ten, but about one magnetic run in fifty ended in another state."}}, "run_times": {"relaxation_and_ground_state": ["The learned potential PET-MAD, first guess at the structure, which DFT may not use (4 atoms): 13 s on 4 vCPUs (AMD EPYC).", "r²SCAN+rVV10 single point, 13 runs: from 5 s (4 atoms, 256 k-points, light settings) to 22 s (8 atoms, 128 k-points, spin-polarised, light settings) on 4 vCPUs, summing to 2.6 min.", "r²SCAN+rVV10 relaxation, 3 runs (4 atoms, 4 steps): from 7 s (500 k-points, spin-polarised) to 9 s (13×13×13 k-mesh) on 16 vCPUs, summing to 24 s.", "r²SCAN+rVV10 single point with band energies (4 atoms, 500 k-points, bands at 78 k-points): 9 s on 4 vCPUs (AMD EPYC).", "r²SCAN+rVV10 single point with density of states (4 atoms, 1,024 k-points): 12 s on 4 vCPUs (Intel Xeon).", "r²SCAN+rVV10+SOC single point with density of states (4 atoms, 1,024 k-points): 14 s on 16 vCPUs (AMD EPYC).", "Together these used 23 vCPU-minutes."]}}